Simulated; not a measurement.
{"formula": "TaRu3", "space_group": "Pm-3m", "property": "electron–phonon coupling and superconductivity", "method": {"name": "Harmonic phonons and their coupling to the electrons by linear response in r²SCAN, without spin–orbit coupling, and then the isotropic Eliashberg equations, with an assumed μ* of 0.13, the conventional value (arXiv:cond-mat/9604124), which we take at the phonons' root mean square energy", "program": "dft", "known_error": "In our tests on 39 superconductors it gave 0.3 to 5.5 times the measured transition temperature, and typically 1.3 times, on 20 its λ was typically 1.5 times the value inferred from experiment, and a few metals that hardly superconduct, or don't, got transitions of up to 12 K."}, "notes": ["The mesh of phonons stands for a supercell 12 Å wide. The electrons' smearing of 0.4 eV, with which the phonons were calculated, can hide a weak charge-density wave. For the sums over the Fermi surface, the phonons and their coupling were interpolated onto a much denser mesh.", "Spin–orbit coupling is left out, which may matter with Ta.", "Our own script gets the gap at 0 K, which is Δ and not 2Δ, from the isotropic transition by Mitrović's fit, the coherence length from that gap, and the penetration depth from λ and the plasma energy, as means over directions for a crystal without defects."], "caution": "Some of these results are doubtful; see the notes after them.", "structure": {"cell": {"a": 3.872}, "sites": [["Ta", "1a", 0, 0, 0], ["Ru", "3c", 0, 0.5, 0.5]], "relaxed_in": "r²SCAN", "starting_structure": "a calculated one from the Materials Project"}, "values": {"electron_phonon_coupling_lambda": 0.76, "lambda_by_the_element_that_moves": {"Ta": 0.22, "Ru": 0.54}, "three_lowest_branches_share_of_lambda_percent": 32, "most_strongly_coupled_share_of_the_zone_that_gives_half_of_lambda_percent": 48, "superconducting_temperature_K": 6.2, "superconducting_temperature_at_other_mu_star_K": {"0.10": 8.0, "0.16": 4.6}, "superconducting_temperature_anisotropic_K": 6.7, "superconducting_temperature_by_mcmillans_formula_K": 6.5, "superconducting_temperature_by_allen_and_dynes_formula_K": 6.7, "superconducting_gap_meV": 0.97, "gap_spread_percent": 59, "london_penetration_depth_nm": 33, "coherence_length_nm": 74, "sommerfeld_coefficient_with_phonon_enhancement_mJ_per_K2_per_mol_of_formula_units": 16, "states_of_both_spins_at_fermi_level_per_eV_per_atom": 0.97, "plasma_energy_eV": 8.0, "root_mean_square_fermi_speed_1e6_m_per_s": 0.61, "coupling_weighted_logarithmic_mean_phonon_energy_meV": 16, "coupling_weighted_root_mean_square_phonon_energy_meV": 18, "lambda_times_mean_square_phonon_energy_meV2": 250, "phonon_energy_below_which_half_of_lambda_lies_meV": 17, "highest_phonon_energy_meV": 26}, "ground_state": {"method": "r²SCAN", "program": "dft", "energy_above_hull_meV_per_atom": 65, "magnetic_order": "none"}, "notes_on_the_results": {"notes": ["The density of states is averaged over much less than 0.1 eV, and a mean over that range differs from it.", "The anisotropic transition temperature is from equations that let the gap vary over the Fermi surface, and follow the density of states away from the Fermi level. At a quarter of that temperature, the middle 90% of the states at the Fermi level have gaps of 0.64 to 1.24 meV, a spread of 59% of their mean.", "With an eighth of the points on the mesh for the Fermi surface, λ comes out within 1%, and the transition within 0.1 K. The full mesh's density of states is within 3% of the converged one. The phonons' own mesh wasn't refined. The phonons were calculated directly at none of the wavevectors that would double the primitive cell, so an instability there could be missed."]}, "run_times": {"this_property": ["r²SCAN single point (4 atoms, 256 k-points): 6 s on 4 vCPUs (AMD EPYC).", "r²SCAN relaxation, 2 runs (4 atoms): 7 s (686 k-points, 4 steps) and 10 s (3,456 k-points, 2 steps) on 4 vCPUs (AMD EPYC).", "r²SCAN DFPT electron–phonon coupling with its ground state, Boltzmann resistivity and Eliashberg equations (4 atoms, 9×9×9 k-mesh, 3×3×3 q-mesh, 26×26×26 fine k- and q-mesh): 16 min on 16 vCPUs (AMD EPYC).", "Together these used 4.2 vCPU-hours."]}}